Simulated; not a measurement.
{"conductor": "Rh (fcc)", "boundary": "Σ5 (001) twist boundary", "disorientation_deg": 36.9, "guest": "Si", "series": ["The resistance that guests add to the Σ5 (001) twist boundary of Rh (fcc)", "The resistance that Si adds to conductors' grain boundaries"], "method": "Landauer transmission at zero bias between two semi-infinite perfect crystals, from plane-wave PAW DFT in our DFT code, in r²SCAN, PBEsol and LAK (the meta-GGA of Lebeda, Aschebrock and Kümmel), all on one structure. The junction's potential comes from a slab of 140 atoms, with about 15 Å or more of each crystal, k-points that span 38 Å or more, a Gaussian smearing of 0.1 eV and no search for lower electronic states. Each crystal's potential comes from a bulk run of its own. The plane waves fade out smoothly around 450 eV in r²SCAN, 360 eV in PBEsol and 570 eV in LAK. The conductance per area, G, is averaged over the electrons' energies at 300 K, with the atoms at rest, and is summed over 384 inequivalent k-points in r²SCAN, which the program refined. With G₁ and G₂ the perfect crystals' ballistic conductances, the specific resistance is 1/G − (1/G₁ + 1/G₂)/2, a formula that takes the arriving electrons' directions to be randomised. 1 fΩ m² is 10⁻¹⁵ Ω m². Those sizes and methods are of the cell with 2.77 guests per nm². The clean boundary has the same cutoffs, in its own repeat.", "structure_found_by": "The clean boundary is flat, ordered and at 0 K. 1,241 trials on interatomic potentials, ranked by the learned potential PET-MAD, proposed its forms. r²SCAN relaxed the best in a periodic bicrystal, whose boundaries are about 15 Å apart, and this is the lowest that ended soundly, or the simplest that ties with it. It was then set between two perfect crystals at r²SCAN's lattice, which were held at the offset of that bicrystal's grains, and r²SCAN relaxed the 23 Å between them again, in a slab with about 7 Å or more of each. At 1.38 guests per nm², a learned potential proposed the guest's sites, r²SCAN relaxed 11 of them, and the lowest sound one was taken. Each denser cell starts from that site in a smaller repeat, with no new search, so it needn't be the lowest form at its coverage, and whether it would form wasn't calculated. Every cell was relaxed as a bicrystal with guests at one of its two boundaries, whose grains could part and slide, and then between perfect crystals as the clean one was. The guests are an ordered array, and not a random one. The dilute guest had no moment over 0.1 μB, so no cell has spin.", "tests": "On 15 ordered grain boundaries in 11 conductors, 25 Å of each crystal in the slab changed the resistance by at most 0.5%. Relaxing a region about 10 Å thicker around each of those boundaries changed its resistance by at most 2%. As a second code, SIESTA with TBtrans repeated 200 of our smaller ordered boundaries in PBEsol, on the same structures and by the same formula. Of those, 95 had a guest, and 183 were drawn at random. It gave no result on 2 more. Our DFT code's whole resistance differed from SIESTA's by a median 1.3%, and by at most 20%. In seven null tests, in which the guest was the host's own atom in a shaken supercell, the resistance came within 1.5% of the clean boundary's, and our margin for a real change is twice that. Without the refined run, what the guests add in the main method moved by a median 0.2% of the clean boundary's resistance, and by at most 3%, in 51 cells of 19 cases. A null test at copper's coherent twin was then 3.6% off, so without that run the margin is 7% at a boundary that reflects under a tenth.", "lab_check": "We found no usable measurement of what a known amount of an impurity adds to a boundary's resistance. On elemental metals' clean boundaries this method missed its lab check, as in earlier studies, since real polycrystals resisted up to several times as much.", "the_dilute_site": {"about": "In r²SCAN, PBEsol and RPBE, on r²SCAN's structures, scaled to each method's lattice, at a fixed length and at 0 K. A negative energy favours the boundary over the guest's lowest site in the bulk. In 20 tests, twice the area moved such an energy by about 0.04 eV on average (3 to 6% of the mean size), and by 0.2 eV at most. The lab check above isn't of these energies.", "sort": "in place of Rh", "distance_from_the_boundary's_plane_A": 1.26, "segregation_energy_eV": {"r²SCAN": -0.56, "PBEsol": -0.57, "RPBE": -0.54}}, "by_coverage": [{"guests_per_nm2": 1.38, "guests'_spacing_along_their_rows_and_between_those_A": [8.5, 8.5], "doubts": ["Some of these results are doubtful; see the notes after them."], "results": {"r²SCAN": {"specific_resistance_fOhm_m2": 0.418, "conductance_per_fOhm_m2": 1.194, "perfect_crystal's_ballistic_conductance_per_fOhm_m2": 2.38, "percent_of_channels_reflected": 49.9, "percent_that_must_reflect_for_want_of_a_channel_at_the_same_wavevector_of_this_cell": 3.0, "program's_estimate_of_the_k_sum's_error_in_the_conductance_percent": 0.9}, "PBEsol": {"specific_resistance_fOhm_m2": 0.432, "conductance_per_fOhm_m2": 1.17, "perfect_crystal's_ballistic_conductance_per_fOhm_m2": 2.37, "percent_of_channels_reflected": 50.6, "percent_that_must_reflect_for_want_of_a_channel_at_the_same_wavevector_of_this_cell": 3.0, "program's_estimate_of_the_k_sum's_error_in_the_conductance_percent": 1.0}, "LAK": {"specific_resistance_fOhm_m2": 0.401, "conductance_per_fOhm_m2": 1.223, "perfect_crystal's_ballistic_conductance_per_fOhm_m2": 2.4, "percent_of_channels_reflected": 49.0, "percent_that_must_reflect_for_want_of_a_channel_at_the_same_wavevector_of_this_cell": 2.0, "program's_estimate_of_the_k_sum's_error_in_the_conductance_percent": 0.9}}, "clean_boundary's_specific_resistance_fOhm_m2": {"r²SCAN": 0.398, "PBEsol": 0.421, "LAK": 0.375}, "added_resistance_fOhm_m2": {"r²SCAN": 0.019, "PBEsol": 0.011, "LAK": 0.026}, "added_as_percent_of_the_clean": {"r²SCAN": 5, "PBEsol": 3, "LAK": 7}, "agreement": "The change is within our margin of 3% in some of the methods.", "in_r²SCAN": {"guest's_neighbours_within_1.25_times_its_shortest_bonds_A": {"Rh": [2.32, 2.49, 2.49, 2.5, 2.52, 2.53, 2.6, 2.61, 2.61]}, "widening_over_the_clean_boundary_A": -0.03, "grains'_slide_from_the_start_A": 0.34, "largest_change_in_a_distance_under_3.5_A_from_the_start_A": 0.34, "guest's_Bader_charge_e": 0.94}, "notes_on_the_results": {"doubts": ["In r²SCAN and PBEsol and LAK this cell or the clean one lacks the second, refined self-consistent run, so their difference is less sure."]}}, {"guests_per_nm2": 2.77, "guests'_spacing_along_their_rows_and_between_those_A": [6.0, 6.0], "doubts": ["Some of these results are doubtful; see the notes after them."], "results": {"r²SCAN": {"specific_resistance_fOhm_m2": 0.453, "conductance_per_fOhm_m2": 1.145, "perfect_crystal's_ballistic_conductance_per_fOhm_m2": 2.38, "percent_of_channels_reflected": 51.9, "percent_that_must_reflect_for_want_of_a_channel_at_the_same_wavevector_of_this_cell": 5.0, "program's_estimate_of_the_k_sum's_error_in_the_conductance_percent": 0.9}, "PBEsol": {"specific_resistance_fOhm_m2": 0.462, "conductance_per_fOhm_m2": 1.129, "perfect_crystal's_ballistic_conductance_per_fOhm_m2": 2.36, "percent_of_channels_reflected": 52.2, "percent_that_must_reflect_for_want_of_a_channel_at_the_same_wavevector_of_this_cell": 5.0, "program's_estimate_of_the_k_sum's_error_in_the_conductance_percent": 0.8}, "LAK": {"specific_resistance_fOhm_m2": 0.44, "conductance_per_fOhm_m2": 1.167, "perfect_crystal's_ballistic_conductance_per_fOhm_m2": 2.4, "percent_of_channels_reflected": 51.3, "percent_that_must_reflect_for_want_of_a_channel_at_the_same_wavevector_of_this_cell": 4.0, "program's_estimate_of_the_k_sum's_error_in_the_conductance_percent": 0.8}}, "clean_boundary's_specific_resistance_fOhm_m2": {"r²SCAN": 0.398, "PBEsol": 0.421, "LAK": 0.375}, "added_resistance_fOhm_m2": {"r²SCAN": 0.055, "PBEsol": 0.041, "LAK": 0.065}, "added_as_percent_of_the_clean": {"r²SCAN": 14, "PBEsol": 10, "LAK": 17}, "agreement": "All 3 methods with a value have it raise the resistance, by 10% to 17%.", "in_r²SCAN": {"guest's_neighbours_within_1.25_times_its_shortest_bonds_A": {"Rh": [2.32, 2.48, 2.49, 2.5, 2.5, 2.5, 2.57, 2.61, 2.62]}, "widening_over_the_clean_boundary_A": -0.06, "grains'_slide_from_the_start_A": 0.52, "largest_change_in_a_distance_under_3.5_A_from_the_start_A": 0.51, "guest's_Bader_charge_e": 0.95}, "notes_on_the_results": {"doubts": ["From its start at the searched site the grains slid by 0.5 Å, and neighbours' distances changed by up to 0.5 Å. So the boundary has changed its form, and the added resistance includes that.", "In r²SCAN and PBEsol and LAK this cell or the clean one lacks the second, refined self-consistent run, so their difference is less sure."]}}], "the_boundary": {"about": "In r²SCAN, for the clean boundary in the periodic bicrystal. A bond joins atoms within 3.24 Å. An atom is disturbed if its neighbours lie, as a root mean square, over a tenth of the shortest bond from their places in either grain.", "lattice_constants_A": [3.801, 3.801, 3.801], "energy_J_m2": 1.203, "excess_volume_A3_per_A2": 0.25, "repeat's_area_A2": 36.1, "the_boundary's_plane_is": "no mirror or glide plane", "disturbed_atoms_per_nm2": 27.7, "net_bonds_missing_per_nm2": 22.2, "shortest_distances_A": {"bicrystal": {"Rh–Rh": 2.46}, "bulk": {"Rh–Rh": 2.69}}}, "structure_at_2.77_guests_per_nm2": {"guest's_place_among_the_atoms_between_counted_from_0": 34, "repeat_in_the_plane_A": [[6.0093, 0.0, 0.0], [0.0, 6.0093, 0.0]], "lower_crystal": {"fills_the_heights_below_A": 2.979, "vectors_A": [[-1.2019, 2.4037, 0.0], [-2.4037, -1.2019, 0.0], [1.8028, -0.6009, 1.9003]], "atoms_A": [["Rh", 4.812, 2.413, 7.73]]}, "atoms_between_A": [["Rh", 1.207, 3.615, 3.928], ["Rh", 4.813, 2.412, 3.928], ["Rh", 2.409, 1.21, 3.922], ["Rh", 0.005, 0.008, 3.928], ["Rh", 3.611, 4.816, 3.928], ["Rh", 3.008, 3.014, 5.82], ["Rh", 0.606, 1.808, 5.822], ["Rh", 4.212, 0.611, 5.82], ["Rh", 1.811, 5.416, 5.823], ["Rh", 5.415, 4.215, 5.821], ["Rh", 2.413, 1.209, 7.721], ["Rh", 4.809, 2.416, 7.725], ["Rh", 0.01, 0.009, 7.725], ["Rh", 3.615, 4.818, 7.727], ["Rh", 1.206, 3.609, 7.723], ["Rh", 5.419, 4.222, 9.619], ["Rh", 4.21, 0.603, 9.627], ["Rh", 0.615, 1.81, 9.624], ["Rh", 3.006, 3.009, 9.625], ["Rh", 1.805, 5.421, 9.633], ["Rh", 4.838, 2.421, 11.511], ["Rh", 2.403, 1.204, 11.521], ["Rh", 3.61, 4.803, 11.529], ["Rh", 1.188, 3.632, 11.543], ["Rh", -0.001, -0.004, 11.551], ["Rh", 3.039, 2.986, 13.315], ["Rh", 4.219, 0.635, 13.34], ["Rh", 0.611, 1.836, 13.388], ["Rh", 1.816, 5.377, 13.451], ["Rh", 5.378, 4.23, 13.556], ["Rh", 4.631, 2.113, 15.414], ["Rh", 3.408, 5.497, 15.489], ["Rh", 1.943, 3.251, 15.507], ["Rh", 0.915, 0.696, 15.576], ["Si", 5.751, 4.391, 15.842], ["Rh", 2.732, 1.377, 17.364], ["Rh", 5.12, 0.192, 17.415], ["Rh", 3.907, 3.762, 17.416], ["Rh", 0.308, 2.554, 17.449], ["Rh", 1.55, 4.977, 17.455], ["Rh", 5.717, 4.376, 19.333], ["Rh", 3.338, 5.595, 19.332], ["Rh", 4.502, 1.981, 19.335], ["Rh", 2.114, 3.158, 19.339], ["Rh", 0.929, 0.76, 19.341], ["Rh", 1.515, 4.978, 21.224], ["Rh", 3.921, 3.774, 21.224], ["Rh", 0.32, 2.578, 21.226], ["Rh", 5.125, 0.17, 21.223], ["Rh", 2.719, 1.367, 21.242], ["Rh", 4.525, 1.971, 23.131], ["Rh", 3.322, 5.576, 23.133], ["Rh", 2.122, 3.176, 23.133], ["Rh", 0.916, 0.772, 23.135], ["Rh", 5.724, 4.377, 23.136], ["Rh", 0.316, 2.574, 25.029], ["Rh", 5.125, 0.17, 25.029], ["Rh", 3.923, 3.776, 25.028], ["Rh", 2.721, 1.372, 25.037], ["Rh", 1.518, 4.977, 25.03]], "upper_crystal": {"fills_the_heights_above_A": 25.978, "vectors_A": [[-2.4037, 1.2019, 0.0], [-1.2019, -2.4037, 0.0], [1.8028, 0.6009, 1.9003]], "atoms_A": [["Rh", 2.72, 7.382, 21.227]]}}, "run_times": ["r²SCAN relaxation between two leads, in our DFT code (100 atoms): 15 s on one H200.", "r²SCAN relaxation of a bicrystal and its third vector, in our DFT code (150 atoms): 31 s on one H100.", "r²SCAN relaxation of a bicrystal and its third vector, in our DFT code (150 atoms): 110 s on 32 vCPUs (Intel Xeon).", "r²SCAN relaxation between two leads, in our DFT code, 2 runs (100 to 200 atoms): 375 to 1,261 s each on 32 vCPUs (AMD EPYC 9755).", "r²SCAN transmission in our DFT code (280 atoms): 320 s on one H100.", "PBEsol transmission in our DFT code, 2 runs (140 to 280 atoms): 151 to 221 s each on one H100.", "LAK transmission in our DFT code (280 atoms): 296 s on one H100.", "r²SCAN transmission in our DFT code, 2 runs (140 atoms): 1,880 to 2,018 s each on 32 vCPUs (AMD EPYC 9755, Intel Xeon).", "LAK transmission in our DFT code, 2 runs (140 atoms): 1,260 to 3,527 s each on 32 vCPUs (AMD EPYC, Intel Xeon).", "r²SCAN relaxation of a bicrystal and its third vector, in our DFT code, 2 runs (75 atoms): 55 to 307 s each on 16 vCPUs (AMD EPYC, Intel Xeon 6975P-C).", "PBEsol transmission in our DFT code (140 atoms): 2,023 s on 32 vCPUs (AMD EPYC 9755)."]}